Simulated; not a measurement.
{"formula": "UOF4", "space_group": "R3m", "property": "surface energy and band edges", "of": {"face": "(0 2 -2 1)", "terminations": ["2 F, with O at 0.49 Å beneath it as cut", "F, with 2 F at 0.40 Å beneath it as cut"]}, "method": {"name": "r²SCAN on a slab", "program": "dft"}, "notes": ["The cut isn't flat, but goes round some atoms.", "The cut breaks 2.8 U–F (2.29 Å) bonds per nm², for the two new faces together.", "The slab's two sides differ, so its energy and stress are their means, and any pair of numbers is in the order of the terminations.", "The slab is bare and stoichiometric. A learned potential (PET-OMat) chose its cut.", "The values leave out spin–orbit coupling.", "The remaining notes are on the crystal's structure and ground state.", "Where empty 5f levels set the gap, that in r²SCAN can be far narrower than a hybrid functional's, and we haven't tested it against measurement.", "With spin–orbit coupling a gap in r²SCAN is usually too narrow, so it needn't be nearer the real one than the gap without."], "caution": "Some of these results are doubtful; see the notes after them.", "structure": {"cell": {"a": 13.348, "c": 5.68}, "sites": [["U", "9b", 0.1379, 0.8621, 0], ["O", "9b", 0.196, 0.804, 0.2012], ["F", "9b", 0.0748, 0.9252, 0.7718], ["F", "9b", 0.0774, 0.9226, 0.261], ["F", "18c", 0.0912, 0.3801, 0.7485]], "relaxed_in": "r²SCAN", "starting_structure": "a measured one from the Crystallography Open Database", "slab": {"atoms": 90, "thickness_A": 20.3, "surface_cell": {"a": 8.59, "b": 8.59, "gamma": 102.0}}}, "values": {"mean_surface_energy_J_per_m2": null, "ionisation_energy_eV": null, "electron_affinity_eV": null}, "ground_state": {"method": "r²SCAN", "program": "dft", "energy_above_hull_meV_per_atom": 27, "magnetic_order": "none"}, "notes_on_the_results": {"notes": ["As cut, the slab has an electric field inside, from a polar cut or from charge that passes between its sides, and it wasn't relaxed. Another termination of this face needn't have one. Such a field tilts a slab's levels, and makes its energy depend on its thickness. So its figures are unreliable, and none is given as a value."], "on_the_method": {"known_error": "None applies, since it gives no value."}}, "run_times": {"this_property": ["The learned potential PET-OMat, first guess at the structure, which DFT may not use (18 atoms): 13 s on 4 vCPUs (AMD EPYC).", "The learned potential PET-OMat, screening and relaxations of candidate slabs, 4 runs (at most 128 atoms): from 3.8 min (1 face) to 10 min (12 faces) on 16 vCPUs (AMD EPYC), summing to 24 min.", "r²SCAN single point, 13 runs: from 16 s (36 atoms, 6 k-points, cell with vacuum) to 4.3 min (90 atoms, 49 k-points, cell with vacuum) on 16 vCPUs, summing to 14 min.", "r²SCAN single point, 5 runs: from 15 s (18 atoms, 54 k-points) to 44 s (54 atoms, 3 k-points, cell with vacuum) on 4 vCPUs (AMD EPYC), summing to 2.3 min.", "r²SCAN relaxation in a fixed cell, 6 runs (cell with vacuum): from 40 s (36 atoms, 9 k-points, 7 steps) to 3.5 min (126 atoms, 3 k-points, 10 steps) on 16 vCPUs (AMD EPYC), summing to 12 min.", "r²SCAN single point with band energies, 3 runs (cell with vacuum): from 71 s (54 atoms, 12 k-points, bands at 29 k-points) to 3.4 min (126 atoms, 4 k-points, bands at 14 k-points) on 16 vCPUs (AMD EPYC), summing to 6.5 min.", "r²SCAN single point with band energies, 2 runs (18 atoms, bands at 1 k-point): 12 s (28 k-points) and 15 s (36 k-points) on 4 vCPUs (AMD EPYC).", "HSE06 single point with band energies (18 atoms, 36 k-points, bands at 2 k-points): 85 s on 16 vCPUs (AMD EPYC).", "HSE06 single point, 2 runs (cell with vacuum): 11 min (36 atoms, 6 k-points) and 19 min (54 atoms, 3 k-points) on 16 vCPUs (AMD EPYC).", "Together these used 23 vCPU-hours.", "These runs were for 4 cuts of its faces together."]}}